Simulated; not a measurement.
{"formula": "CuF2", "space_group": "C2/m", "property": "magnetic ground state among collinear orders", "method": {"name": "r²SCAN+U (U = 3 eV on Cu)", "program": "dft", "known_error": "It can choose the wrong order, or give one to a crystal that really has none, and on three antiferromagnets of divalent Cu in our tests, r²SCAN with a U made the strongest coupling 1.3 to 1.9 times the measured one. Its competing phases and elements may have used any of our builds. Put on one zero, their energies agreed within 0.13 meV per atom in nine of ten, but about one magnetic run in fifty ended in another state."}, "notes": ["The moments are spins alone, and a site's is that within a sphere whose radius is about 0.4 of its atom's shortest bond.", "A label such as Cu1 counts that element's sites, in the structure's order.", "In our tests on five chlorides and bromides, the gap in r²SCAN with a U was up to 1.5 eV too narrow. We have tested no fluoride, whose gap may be several eV too narrow.", "With a U, an order of the d orbitals can distort a crystal far more than it really does."], "caution": "Some of these results are doubtful; see the notes after them.", "values": {"magnetic_order": "antiferromagnetic", "kind_of_order_is_decided_in_this_method": true, "net_moment_μB_per_formula_unit": 0.0, "site_moments_μB": {"Cu1": [0.8, -0.8], "Cu2": [0.8, -0.8], "F1": [0.09, -0.09]}, "list_of_orders": [{"order": "the ground state's order (spins opposed in none of the Cu2–Cu2 pairs at 2.86 Å, all at 3.10 Å, all of the Cu1–Cu2 pairs at 3.49 Å, none at 3.85 Å and none at 7.31 Å)", "energy_meV_per_magnetic_atom": -13.8}, {"order": "spins opposed in all of the Cu2–Cu2 pairs at 2.86 Å, half at 3.10 Å, all of the Cu1–Cu2 pairs at 3.49 Å, half at 3.85 Å and half at 7.31 Å", "energy_meV_per_magnetic_atom": -10.9}, {"order": "spins opposed in none of the Cu2–Cu2 pairs at 2.86 Å, none at 3.10 Å, all of the Cu1–Cu2 pairs at 3.49 Å, all at 3.85 Å and all at 7.31 Å", "energy_meV_per_magnetic_atom": -10.3}, {"order": "parallel spins", "energy_meV_per_magnetic_atom": 0}]}, "structure": {"cell": {"a": 5.63, "b": 8.285, "c": 4.418, "beta": 90.17}, "sites": [["Cu", "2a", 0, 0, 0], ["Cu", "4h", 0, 0.3275, 0.5], ["F", "4i", 0.3617, 0, 0.2675], ["F", "8j", 0.1392, 0.1648, 0.7497]], "relaxed_in": "r²SCAN+U (U = 3 eV on Cu)", "starting_structure": "a calculated one from the Alexandria database"}, "ground_state": {"method": "r²SCAN+U", "program": "dft", "energy_above_hull_meV_per_atom": 26}, "notes_on_the_results": {"notes": ["By their coarse meshes of k-points, the list's energies can be several meV off.", "The crystal's relaxation began in space group P-31m with 9 atoms in the primitive cell, and didn't keep that symmetry.", "The crystal lies 26 meV per atom above another structure of this formula, a measured one (COD 1533167) in space group P2_1/c.", "Spins are parallel out to 2.86 Å, and opposed in all of the Cu2–Cu2 pairs at 3.09 Å and in all of the Cu1–Cu2 pairs at 3.50 Å. The spins form alternating (101) layers, 1.7 Å apart.", "This is the lowest state found from 19 collinear starts. The list's distances and energies, per Cu, are from rougher runs with fewer k-points, on the structure relaxed from parallel spins. With the two compared states relaxed and with the full k-points, this state lies 14.5 meV per Cu below parallel spins. The list leaves out further states, from −6.0 up.", "The electrons with a U may settle in several states, and this is the lowest that a search found in this cell. The orbitals with a U have less symmetry than the starting structure, and the atoms were free to follow. A run that starts from free atoms' orbitals, with high parallel spins, ends instead in a metal. That lies 109 meV per atom above the lowest state that a search of the orbitals finds, with both on a starting guess that a learned potential had relaxed and DFT hadn't."]}}